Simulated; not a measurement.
{"formula": "KS2O3", "space_group": "Cc", "property": "point defect", "of": {"defect": "F on O's site", "site": ["O", "4a", 0.1162, 0.058, 0.4388]}, "method": {"name": "HSE06 supercell at one k-point, with the atoms held where r²SCAN left them after a search in PBEsol, and corrected for its size", "program": "VASP 6.6.1, with our DFT code for the band gap and the permittivities, and pydefect 0.10.1 for the correction"}, "notes": ["Only the nearest neighbours are listed, so longer bonds may be left out.", "The remaining notes are on the crystal's structure and ground state.", "The gap in r²SCAN is typically 20 to 30% too narrow, by our tests."], "caution": "Some of these results are doubtful; see the notes after them.", "values": {"host_band_gap_eV": 5.11, "stable_charges": [1, 0, -1], "transition_levels": [{"charges": "+1/0", "above_valence_band_eV": 2.16, "below_conduction_band_eV": 2.96}, {"charges": "0/-1", "above_valence_band_eV": 2.69, "below_conduction_band_eV": 2.42}]}, "structure": {"cell": {"a": 22.225, "b": 8.005, "c": 10.137, "beta": 102.48}, "sites": [["K", "4a", 0, 0.0725, 0], ["K", "4a", 0.1551, 0.4118, 0.0613], ["K", "4a", 0.2053, 0.1151, 0.6763], ["K", "4a", 0.2918, 0.3453, 0.3906], ["S", "4a", 0.0099, 0.4468, 0.1759], ["S", "4a", 0.0319, 0.3104, 0.3458], ["S", "4a", 0.0551, 0.3165, 0.7326], ["S", "4a", 0.1188, 0.1941, 0.3451], ["S", "4a", 0.2727, 0.1699, 0.0069], ["S", "4a", 0.3639, 0.3707, 0.7187], ["S", "4a", 0.3688, 0.2108, 0.023], ["S", "4a", 0.3783, 0.1429, 0.8372], ["O", "4a", 0.0136, 0.1993, 0.6497], ["O", "4a", 0.0585, 0.3012, 0.877], ["O", "4a", 0.1153, 0.3315, 0.6979], ["O", "4a", 0.1162, 0.058, 0.4388], ["O", "4a", 0.1179, 0.1438, 0.2062], ["O", "4a", 0.1674, 0.3167, 0.3959], ["O", "4a", 0.2405, 0.299, 0.9168], ["O", "4a", 0.2595, 0.0012, 0.9537], ["O", "4a", 0.2656, 0.1891, 0.1463], ["O", "4a", 0.2972, 0.3908, 0.6711], ["O", "4a", 0.3917, 0.5041, 0.8089], ["O", "4a", 0.395, 0.3293, 0.6102]], "relaxed_in": "r²SCAN", "starting_structure": "a measured one from the Crystallography Open Database"}, "ground_state": {"method": "r²SCAN", "program": "our DFT code", "energy_above_hull_meV_per_atom": 39, "magnetic_order": "none"}, "notes_on_the_results": {"notes": ["Charges from +1 to −1 were calculated, in a supercell of 96 atoms whose images lie 11.8 Å apart. There, at one mean-value k-point, away from Γ, VASP relaxed 13 defect structures with PBEsol, and then, with r²SCAN, the best at each charge that the defect held. A relaxation stops, often at its first step in the second functional, once it is predicted to gain under 4 meV more in the first or 8 meV in the second, and that gain is counted. One that runs out of steps may have up to 50 meV left. The size correction (after Kumagai and Oba) uses a static permittivity taken as 5.4 to 6.0 by axis. In our DFT code's perturbation theory with r²SCAN a polar vibration is too near zero in frequency to fix the permittivity, and that vibration is taken as real and very soft. Of three sites it is on the one that is lowest at a charge of +1, by 0.12 and 0.18 eV in PBEsol. Its other charges were started only there, and on another site its levels may differ. Of the twelve sites that O has, only three were calculated.", "VASP then ran HSE06 on three of the defect's structures and on the perfect cell, with the atoms held. Those are the states that were stable in r²SCAN or might become so, and the hybrid hasn't tested any other charge. The valence-band top is the perfect cell's highest level, moved by r²SCAN's step from its k-point to the true top, and the gap of 5.1 eV is HSE06's by our DFT code.", "As the Fermi level rises through the gap, the defect's charge goes from +1 to 0, then −1. (+1/0) lies 2.16 eV above the valence-band top and 2.96 eV below the conduction-band bottom. (0/−1) lies 2.69 eV above the valence-band top and 2.42 eV below the conduction-band bottom.", "Counting from the valence-band top, the study from r²SCAN's energies, in the same gap, has (+1/0) at 1.97 eV; (0/−1) at 2.58 eV.", "At a charge of +1, it has 1 S at 1.60 Å, where O had 1 S at 1.45 Å. At a charge of 0, with one unpaired electron and 80% of the atoms' spin on two S, it has 1 S at 1.75 Å, where O had 1 S at 1.45 Å, and lies 1.1 Å off the site. At a charge of −1, it has 1 S at 2.29 Å, 3 K at 2.56 to 2.66 Å and 1 O at 2.73 Å, where O had 1 S at 1.45 Å and 1 K at 2.80 Å, and lies 1.4 Å off the site.", "At a charge of −1, HSE06 leaves a force of 0.8 eV/Å, net of any in the perfect cell, on an atom, so that state might gain up to some tenths of an eV by relaxing.", "HSE06 often makes so wide a gap too narrow, by a few tenths of an eV or, in the widest, by over 2 eV, so levels may lie further from one edge or both than is given, and one just inside the true gap may be missed."], "on_the_method": {"known_error": "Twenty donors' levels were 0.13 eV from measured ones on average, but the eight deeper than 0.1 eV were 0.3 off and the worst 1.2."}}, "run_times": {"this_property": ["Our DFT code, r²SCAN single point (48 atoms, 15 k-points): 39 s on 4 vCPUs (Intel Xeon 6975P-C).", "Our DFT code, HSE06 single point with band energies (48 atoms, 9 k-points, bands at 2 k-points): 4.8 min on 32 vCPUs (Intel Xeon).", "Our DFT code, r²SCAN single point with band energies (48 atoms, 30 k-points, bands at 4 k-points): 99 s on 4 vCPUs (Intel Xeon Platinum 8259CL).", "Our DFT code, r²SCAN DFPT Γ-point phonons, permittivity and Born charges with their ground state (48 atoms, 15 k-points, further k-points of its own for the field's response): 10 s on one H100 GPU.", "pydefect, finite-size charge corrections, 14 runs: 2 to 4 s each on 4 vCPUs, summing to 35 s.", "Its runs, timed or not, include those on the perfect crystal, and the semilocal search for the defect's structures."]}}